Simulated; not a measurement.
{"fragment": "SiCl3", "formula": "SiCl3", "face": "NiSi(010)", "about": "Part of a network of reactions for the thermal atomic layer deposition of NiSi on itself. The slab was cut from the crystal at rev-vdW-DF2's lattice (a = 5.156, b = 3.364, c = 5.600 Å), and is 6.7 Å thick, with its lowest 40% of atoms held and Ni and Si outermost. In rev-vdW-DF2 its surface energy is 16% above that of the lowest face that was tried, (111), at chemical potentials midway between those of the film's equilibria with its two neighbouring solids. In rev-vdW-DF2's tests of this slab with Cl, CO and an adatom, a finer k-mesh than the energies' moved an energy of adsorption by up to 0.01 eV (0.9%), a wider cell (where the site was the same) by 0.05 eV (3.9%), and more held layers by 0.03 eV (2.3%), where the percentages are of those energies' mean size. Large adsorbates in the wide cell also shift the top atoms sideways, by up to 0.5 Å, which those tests don't cover. ", "method": "Plane-wave PAW DFT. rev-vdW-DF2 made the structures and vibrations, from starts that learned potentials proposed, and r²SCAN+rVV10, optB88-vdW and RPBE are single points on those structures. optB88-vdW is close kin to rev-vdW-DF2, so their agreement shows little, and RPBE has no dispersion, so it binds large fragments too weakly. A star marks what is adsorbed. Each fragment is alone in its cell on a clean face, where a film that grows is crowded and rough. Energies are electronic, with no zero-point energy unless they say so. The slab is Ni40Si40, with its lowest 32 atoms held, in a cell of 1.16 nm² by 22.5 Å, with a dipole correction. Its k-mesh is 2×2 shifted for structures and 3×3 shifted for energies, which are extrapolated from a Gaussian smearing of 0.2 eV. Each energy had a search for lower electronic states. rev-vdW-DF2's also tested for a magnet, and the other methods have spin only where it found one. Free molecules and solids were relaxed in rev-vdW-DF2 too, in cells and meshes of their own, and each method has one cutoff for them and the slab. Atoms count as bonded within 1.22 times the sum of their covalent radii plus 0.1 Å, and hollows of different stacking aren't told apart. Wavenumbers are with the slab held still, so by the reduced mass the stretch of a bond to one of its atoms is too low, by up to about half where that atom is much the lighter.", "search": "The learned potential PET-MAD relaxed 112 starts, which were made by docking it at random sites. It then tried 64 changes to the lowest. Another learned potential relaxed 144 more starts. DFT relaxed 5 of the proposed structures.", "known_errors": ["Against 9 binding energies of H, O and small molecules on Ru, Rh and Ir, derived from measurements, the mean absolute error was 0.33 eV (29% of the mean size) in rev-vdW-DF2, 0.49 (43%) in r²SCAN+rVV10, 0.33 (29%) in optB88-vdW and 0.29 (25%) in RPBE. In rev-vdW-DF2, all of them were too strong. RPBE's error is mostly that of NH₃ and two alkanes, which it binds too weakly or not at all. In rev-vdW-DF2, 7 differences between them of over 0.2 eV (0.61 on average) were 25% off, and 100% had the right sign. So rev-vdW-DF2 missed our pass mark (0.2 eV and 25%, with differences under 50% off and 85% right in sign). Trends between faces are barely tested. No measured case had a halogen, a precursor or a large ligand, or was on Mo or a compound.", "A random 75 early fragments were searched again, about three times as hard and from another seed. In rev-vdW-DF2 that found a state over 0.1 eV lower (3% of a mean formation energy) in 6 of them, by at most 0.8 eV. The larger ones among them had had about 50 to 65 starts on PET-MAD, where later ones have 112."], "first_starts_that_became_something_else_on_PET-MAD": {"SiCl2* + Cl*": 11, "SiCl* + 2 Cl*": 5}, "formation_energy_eV": {"reaction": "3 HCl(g) + SiH4(g) → SiCl3* + 3.5 H2(g)", "rev-vdW-DF2": -3.47, "r²SCAN+rVV10": -3.73, "optB88-vdW": -3.58, "RPBE": -2.3, "range": "1.43 eV, 44% of their mean size (0.26 eV without RPBE)", "signs": "agree"}, "in_rev-vdW-DF2": {"bonded": "Si to 1 Si; Cl to 1 Ni", "bonds_to_the_slab_Å": {"Si2–Si(s)": [2.34], "Cl3–Ni(s)": [2.54]}, "own_bonds_Å": {"Cl1–Si2": 2.08, "Si2–Cl3": 2.12, "Si2–Cl4": 2.06}, "bader_charge_e": -0.41, "bader_charges_e": {"Cl1": -0.73, "Si2": 1.75, "Cl3": -0.7, "Cl4": -0.73}, "work_function_eV": {"clean": 5.01, "with_it": 5.1}, "d_band_centre_of_the_bonded_atoms_when_clean_eV": -1.77, "largest_move_of_a_slab_atom_Å": 0.17, "wavenumbers_cm-1": "24 46 52 93 97 124 165 172 266 448 496 534", "poses_and_their_eV_above_it_on_the_structures_mesh": [["Si to 1 Si; Cl to 1 Ni", 0.0], ["Si to 1 Si; Cl to 1 Ni", 0.08], ["Cl to 1 Ni (×2); Si to 2 Si", 0.1], ["Si to 1 Ni and 1 Si; Cl to 1 Si", 0.12], ["Si to 2 Si; Cl to 2 Ni; Cl to 1 Ni", 0.19]], "structure_Å": "Cl1 0.00 0.00 2.89; Si2 -0.47 1.90 2.20; Cl3 -2.58 2.04 2.42; Cl4 0.31 3.26 3.54; Si(s) 0.32 2.27 0.02; Ni(s) -3.28 1.42 0.06"}, "run_times": ["a search for a fragment's poses with the learned potential PET-MAD (84 atoms): 369 s on 16 vCPUs (AMD EPYC).", "relaxations with a learned potential, and not DFT (84 atoms): 18 s on one shared H100.", "rev-vdW-DF2 relaxation of a slab, 6 runs (80 to 84 atoms): 40 to 523 s each on 16 vCPUs (AMD EPYC, Intel Xeon).", "rev-vdW-DF2 single point on a slab, with a search for lower electronic states, 3 runs (80 to 84 atoms): 25 to 288 s each on 16 vCPUs (AMD EPYC, Intel Xeon).", "r²SCAN+rVV10 single point on a slab, with a search for lower electronic states, 2 runs (80 to 84 atoms): 173 to 243 s each on 16 vCPUs (Intel Xeon).", "optB88-vdW single point on a slab, with a search for lower electronic states, 2 runs (80 to 84 atoms): 48 to 49 s each on 16 vCPUs (AMD EPYC, Intel Xeon).", "RPBE single point on a slab, with a search for lower electronic states, 2 runs (80 to 84 atoms): 28 to 67 s each on 16 vCPUs (AMD EPYC, Intel Xeon).", "rev-vdW-DF2 force constants of an adsorbate by finite differences in the DFT code (84 atoms): 446 s on 16 vCPUs (AMD EPYC)."]}